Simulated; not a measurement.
{"series": "Oxygen vacancies in whole cells of amorphous InGaZnO₄", "what_changes": "the rate at which its melt was cooled, of whose effect the cells' later ageing undoes a part", "about": "These values are gathered from the members' own records, and the series may have further members that aren't given here. A pair of members is compared in the methods that have both. The methods disagree on it if two put it in opposite orders, each by more than any stated margin, and it's otherwise too close to tell if one is within that margin. Signs are counted likewise. A percentage is null where the mean size is within the margin. Agreement between methods doesn't show that they're right.", "quantities": [{"quantity": "the mean over cells of the level (+2/0) between a cell's lowest forms, from the conduction edge, in eV", "methods_and_checks": ["Plane-wave PAW DFT, in periodic amorphous cells of about 72 metal atoms that a learned potential quenched and r²SCAN relaxed. r²SCAN found the structures, and the hybrids are single points there. DD-PBE0 has 1/ε∞ of exact exchange, and HISS is a double range-separated hybrid. \"HSE06, relaxed\" is no single point, but has each structure converged again in HSE06. The hybrids ran only at each cell's weightiest sites and saddles, of which there are mostly 10 to 25. The ionised vacancy's lowest site is the lowest of a search with a short anneal, net of any lasting gain that was found in the glass, and without changes that span the cell, which can lie lower. A neutral form counts only if it keeps its electrons, though one that gives them to the conduction band may lie lower. The methods share their cells, so they can agree on a difference that is only the cells' scatter, and the margin is only about one standard error of a difference. A formation energy has the Fermi level at the same method's conduction edge, with the atoms at rest, counts O from ½O₂ and H from ½H₂, and has Kumagai and Oba's correction for a charge's images, as the mean over the cell's converged structures at that charge. The level is the Fermi level at which the lowest forms that were found at the two charges tie, wherever they lie in the cell. It's counted from that edge, so one in the gap is negative. We found no measured thermodynamic level or formation energy of this defect in an amorphous film, so those and their trends with composition are unchecked. In crystalline ZnO, each method makes the vacancy deep, with no stable +1 charge, as is observed. Its filled level's depth there was 32% (1.0 eV) less than its absorption peak's energy in HSE06, which misses our bar of 0.8 eV, and 9 to 11% less in DD-PBE0 and HISS. With no bar set, 53 neutral vacancies' filled levels in amorphous InGaZnO₄ were compared with the mean optical depths of states in two sorts of transistor, which were put down to vacancies only by comparison with DFT. On average HSE06's were 17 and 31% too shallow, DD-PBE0's 36 and 13% too deep, and HISS's within 15%. HSE06's gap of amorphous InGaZnO₄ is 21% under measured ones, and DD-PBE0's and HISS's are 8 to 9% over."], "members": [{"member": "cooled at 3 K/ps", "note": "8 cells have it, and the standard error is about 0.06. In 1 of those cells it rests on a trap that is shallow in r²SCAN, and half or more of such forms ionised in a larger cell.", "r²SCAN": 0.4, "HSE06": 0.22, "DD-PBE0": -0.17, "HISS": -0.06, "HSE06, relaxed": 0.18}, {"member": "cooled at 10 K/ps", "note": "8 cells have it, and the standard error is about 0.03.", "r²SCAN": 0.42, "HSE06": 0.2, "DD-PBE0": -0.19, "HISS": -0.1, "HSE06, relaxed": 0.17}, {"member": "cooled at 270 K/ps", "note": "8 cells have it, and the standard error is about 0.08.", "r²SCAN": 0.29, "HSE06": 0.11, "DD-PBE0": -0.29, "HISS": -0.15, "HSE06, relaxed": 0.07}], "agreement": {"margin": 0.11, "all methods": {"on_each_member's_sign": {"agree": 0, "disagree": 3}, "on_each_pair's_order": {"agree": 0, "disagree": 0, "too_close_to_tell": 3}}, "HSE06 against r²SCAN": {"on_each_member's_sign": {"agree": 2, "disagree": 0, "too_close_to_tell": 1}, "on_each_pair's_order": {"agree": 0, "disagree": 0, "too_close_to_tell": 3}, "mean_difference": -0.193, "mean_absolute_difference_as_percent_of_the_mean_size": 52.3, "mean_absolute_difference_in_changes_between_members_as_percent_of_their_mean_size": null}, "DD-PBE0 against r²SCAN": {"on_each_member's_sign": {"agree": 0, "disagree": 3}, "on_each_pair's_order": {"agree": 0, "disagree": 0, "too_close_to_tell": 3}, "mean_difference": -0.587, "mean_absolute_difference_as_percent_of_the_mean_size": 158.6, "mean_absolute_difference_in_changes_between_members_as_percent_of_their_mean_size": null}, "HISS against r²SCAN": {"on_each_member's_sign": {"agree": 0, "disagree": 1, "too_close_to_tell": 2}, "on_each_pair's_order": {"agree": 0, "disagree": 0, "too_close_to_tell": 3}, "mean_difference": -0.473, "mean_absolute_difference_as_percent_of_the_mean_size": 127.9, "mean_absolute_difference_in_changes_between_members_as_percent_of_their_mean_size": null}, "HSE06, relaxed against r²SCAN": {"on_each_member's_sign": {"agree": 2, "disagree": 0, "too_close_to_tell": 1}, "on_each_pair's_order": {"agree": 0, "disagree": 0, "too_close_to_tell": 3}, "mean_difference": -0.23, "mean_absolute_difference_as_percent_of_the_mean_size": 62.2, "mean_absolute_difference_in_changes_between_members_as_percent_of_their_mean_size": null}}}, {"quantity": "the mean over cells of a cell's lowest formation energy at charge +2, with the Fermi level at the conduction edge, in eV", "methods_and_checks": ["Plane-wave PAW DFT, in periodic amorphous cells of about 72 metal atoms that a learned potential quenched and r²SCAN relaxed. r²SCAN found the structures, and the hybrids are single points there. DD-PBE0 has 1/ε∞ of exact exchange, and HISS is a double range-separated hybrid. \"HSE06, relaxed\" is no single point, but has each structure converged again in HSE06. The hybrids ran only at each cell's weightiest sites and saddles, of which there are mostly 10 to 25. The ionised vacancy's lowest site is the lowest of a search with a short anneal, net of any lasting gain that was found in the glass, and without changes that span the cell, which can lie lower. A neutral form counts only if it keeps its electrons, though one that gives them to the conduction band may lie lower. The methods share their cells, so they can agree on a difference that is only the cells' scatter, and the margin is only about one standard error of a difference. A formation energy has the Fermi level at the same method's conduction edge, with the atoms at rest, counts O from ½O₂ and H from ½H₂, and has Kumagai and Oba's correction for a charge's images, as the mean over the cell's converged structures at that charge. The level is the Fermi level at which the lowest forms that were found at the two charges tie, wherever they lie in the cell. It's counted from that edge, so one in the gap is negative. We found no measured thermodynamic level or formation energy of this defect in an amorphous film, so those and their trends with composition are unchecked. In crystalline ZnO, each method makes the vacancy deep, with no stable +1 charge, as is observed. Its filled level's depth there was 32% (1.0 eV) less than its absorption peak's energy in HSE06, which misses our bar of 0.8 eV, and 9 to 11% less in DD-PBE0 and HISS. With no bar set, 53 neutral vacancies' filled levels in amorphous InGaZnO₄ were compared with the mean optical depths of states in two sorts of transistor, which were put down to vacancies only by comparison with DFT. On average HSE06's were 17 and 31% too shallow, DD-PBE0's 36 and 13% too deep, and HISS's within 15%. HSE06's gap of amorphous InGaZnO₄ is 21% under measured ones, and DD-PBE0's and HISS's are 8 to 9% over."], "members": [{"member": "cooled at 3 K/ps", "note": "8 cells have it, and the standard error is about 0.08.", "r²SCAN": 2.0, "HSE06": 2.17, "DD-PBE0": 2.99, "HISS": 3.08, "HSE06, relaxed": 2.24}, {"member": "cooled at 10 K/ps", "note": "8 cells have it, and the standard error is about 0.07.", "r²SCAN": 1.94, "HSE06": 2.11, "DD-PBE0": 2.94, "HISS": 3.02, "HSE06, relaxed": 2.16}, {"member": "cooled at 270 K/ps", "note": "8 cells have it, and the standard error is about 0.09.", "r²SCAN": 1.98, "HSE06": 2.14, "DD-PBE0": 2.98, "HISS": 3.0, "HSE06, relaxed": 2.2}], "agreement": {"margin": 0.13, "all methods": {"on_each_member's_sign": {"agree": 3, "disagree": 0}, "on_each_pair's_order": {"agree": 0, "disagree": 0, "too_close_to_tell": 3}}, "HSE06 against r²SCAN": {"on_each_member's_sign": {"agree": 3, "disagree": 0}, "on_each_pair's_order": {"agree": 0, "disagree": 0, "too_close_to_tell": 3}, "mean_difference": 0.167, "mean_absolute_difference_as_percent_of_the_mean_size": 8.4, "mean_absolute_difference_in_changes_between_members_as_percent_of_their_mean_size": null}, "DD-PBE0 against r²SCAN": {"on_each_member's_sign": {"agree": 3, "disagree": 0}, "on_each_pair's_order": {"agree": 0, "disagree": 0, "too_close_to_tell": 3}, "mean_difference": 0.997, "mean_absolute_difference_as_percent_of_the_mean_size": 50.5, "mean_absolute_difference_in_changes_between_members_as_percent_of_their_mean_size": null}, "HISS against r²SCAN": {"on_each_member's_sign": {"agree": 3, "disagree": 0}, "on_each_pair's_order": {"agree": 0, "disagree": 0, "too_close_to_tell": 3}, "mean_difference": 1.06, "mean_absolute_difference_as_percent_of_the_mean_size": 53.7, "mean_absolute_difference_in_changes_between_members_as_percent_of_their_mean_size": null}, "HSE06, relaxed against r²SCAN": {"on_each_member's_sign": {"agree": 3, "disagree": 0}, "on_each_pair's_order": {"agree": 0, "disagree": 0, "too_close_to_tell": 3}, "mean_difference": 0.227, "mean_absolute_difference_as_percent_of_the_mean_size": 11.5, "mean_absolute_difference_in_changes_between_members_as_percent_of_their_mean_size": null}}}, {"quantity": "the mean over cells of a cell's lowest formation energy at charge 0, with the Fermi level at the conduction edge, in eV", "methods_and_checks": ["Plane-wave PAW DFT, in periodic amorphous cells of about 72 metal atoms that a learned potential quenched and r²SCAN relaxed. r²SCAN found the structures, and the hybrids are single points there. DD-PBE0 has 1/ε∞ of exact exchange, and HISS is a double range-separated hybrid. \"HSE06, relaxed\" is no single point, but has each structure converged again in HSE06. The hybrids ran only at each cell's weightiest sites and saddles, of which there are mostly 10 to 25. The ionised vacancy's lowest site is the lowest of a search with a short anneal, net of any lasting gain that was found in the glass, and without changes that span the cell, which can lie lower. A neutral form counts only if it keeps its electrons, though one that gives them to the conduction band may lie lower. The methods share their cells, so they can agree on a difference that is only the cells' scatter, and the margin is only about one standard error of a difference. A formation energy has the Fermi level at the same method's conduction edge, with the atoms at rest, counts O from ½O₂ and H from ½H₂, and has Kumagai and Oba's correction for a charge's images, as the mean over the cell's converged structures at that charge. The level is the Fermi level at which the lowest forms that were found at the two charges tie, wherever they lie in the cell. It's counted from that edge, so one in the gap is negative. We found no measured thermodynamic level or formation energy of this defect in an amorphous film, so those and their trends with composition are unchecked. In crystalline ZnO, each method makes the vacancy deep, with no stable +1 charge, as is observed. Its filled level's depth there was 32% (1.0 eV) less than its absorption peak's energy in HSE06, which misses our bar of 0.8 eV, and 9 to 11% less in DD-PBE0 and HISS. With no bar set, 53 neutral vacancies' filled levels in amorphous InGaZnO₄ were compared with the mean optical depths of states in two sorts of transistor, which were put down to vacancies only by comparison with DFT. On average HSE06's were 17 and 31% too shallow, DD-PBE0's 36 and 13% too deep, and HISS's within 15%. HSE06's gap of amorphous InGaZnO₄ is 21% under measured ones, and DD-PBE0's and HISS's are 8 to 9% over."], "members": [{"member": "cooled at 3 K/ps", "note": "8 cells have it, and the standard error is about 0.06.", "r²SCAN": 2.8, "HSE06": 2.6, "DD-PBE0": 2.66, "HISS": 2.96, "HSE06, relaxed": 2.6}, {"member": "cooled at 10 K/ps", "note": "8 cells have it, and the standard error is about 0.08.", "r²SCAN": 2.78, "HSE06": 2.51, "DD-PBE0": 2.55, "HISS": 2.82, "HSE06, relaxed": 2.5}, {"member": "cooled at 270 K/ps", "note": "8 cells have it, and the standard error is about 0.08.", "r²SCAN": 2.57, "HSE06": 2.36, "DD-PBE0": 2.41, "HISS": 2.69, "HSE06, relaxed": 2.35}], "agreement": {"margin": 0.12, "all methods": {"on_each_member's_sign": {"agree": 3, "disagree": 0}, "on_each_pair's_order": {"agree": 2, "disagree": 0, "too_close_to_tell": 1}}, "HSE06 against r²SCAN": {"on_each_member's_sign": {"agree": 3, "disagree": 0}, "on_each_pair's_order": {"agree": 2, "disagree": 0, "too_close_to_tell": 1}, "mean_difference": -0.227, "mean_absolute_difference_as_percent_of_the_mean_size": 8.3, "mean_absolute_difference_in_changes_between_members_as_percent_of_their_mean_size": 30.4}, "DD-PBE0 against r²SCAN": {"on_each_member's_sign": {"agree": 3, "disagree": 0}, "on_each_pair's_order": {"agree": 2, "disagree": 0, "too_close_to_tell": 1}, "mean_difference": -0.177, "mean_absolute_difference_as_percent_of_the_mean_size": 6.5, "mean_absolute_difference_in_changes_between_members_as_percent_of_their_mean_size": 39.1}, "HISS against r²SCAN": {"on_each_member's_sign": {"agree": 3, "disagree": 0}, "on_each_pair's_order": {"agree": 2, "disagree": 0, "too_close_to_tell": 1}, "mean_difference": 0.107, "mean_absolute_difference_as_percent_of_the_mean_size": 3.9, "mean_absolute_difference_in_changes_between_members_as_percent_of_their_mean_size": 52.2}, "HSE06, relaxed against r²SCAN": {"on_each_member's_sign": {"agree": 3, "disagree": 0}, "on_each_pair's_order": {"agree": 2, "disagree": 0, "too_close_to_tell": 1}, "mean_difference": -0.233, "mean_absolute_difference_as_percent_of_the_mean_size": 8.6, "mean_absolute_difference_in_changes_between_members_as_percent_of_their_mean_size": 34.8}}}, {"quantity": "the mean over cells of the long-range barrier at charge +2, in eV", "methods_and_checks": ["Plane-wave PAW DFT, in periodic amorphous cells of about 72 metal atoms that a learned potential quenched and r²SCAN relaxed. r²SCAN found the structures, and the hybrids are single points there. DD-PBE0 has 1/ε∞ of exact exchange, and HISS is a double range-separated hybrid. \"HSE06, relaxed\" is no single point, but has each structure converged again in HSE06. The hybrids ran only at each cell's weightiest sites and saddles, of which there are mostly 10 to 25. The ionised vacancy's lowest site is the lowest of a search with a short anneal, net of any lasting gain that was found in the glass, and without changes that span the cell, which can lie lower. A neutral form counts only if it keeps its electrons, though one that gives them to the conduction band may lie lower. The methods share their cells, so they can agree on a difference that is only the cells' scatter, and the margin is only about one standard error of a difference. D is the diffusivity of one defect of charge +2 on a cell's network of hops, and the barrier is that of the lowest way across it. D is the vacancy's, as the net flow of O that it carries, and not a tracer's. D at the edge is for the Fermi level at the conduction edge, if the ionised vacancy freely becomes the cell's lowest neutral one, which is assumed not to move. That one's hops would raise it, and a lower neutral form would lower it. It leaves out the charge +1, and the change in vibrations between those two. We found no measured barrier or rate that is known to be this defect's, so these values are unchecked. Models of films' anneals and transistors' drift that were built on like calculations have missed their tests against measurements."], "members": [{"member": "cooled at 3 K/ps", "note": "8 cells have it, and the standard error is about 0.09.", "r²SCAN": 1.56, "HSE06": 1.61, "DD-PBE0": 1.63, "HISS": 1.74, "HSE06, relaxed": 1.61}, {"member": "cooled at 10 K/ps", "note": "8 cells have it, and the standard error is about 0.06.", "r²SCAN": 1.35, "HSE06": 1.43, "DD-PBE0": 1.46, "HISS": 1.6, "HSE06, relaxed": 1.43}, {"member": "cooled at 270 K/ps", "note": "8 cells have it, and the standard error is about 0.11.", "r²SCAN": 1.39, "HSE06": 1.45, "DD-PBE0": 1.48, "HISS": 1.56, "HSE06, relaxed": 1.45}], "agreement": {"margin": 0.16, "all methods": {"on_each_member's_sign": {"agree": 3, "disagree": 0}, "on_each_pair's_order": {"agree": 0, "disagree": 0, "too_close_to_tell": 3}}, "HSE06 against r²SCAN": {"on_each_member's_sign": {"agree": 3, "disagree": 0}, "on_each_pair's_order": {"agree": 1, "disagree": 0, "too_close_to_tell": 2}, "mean_difference": 0.0633, "mean_absolute_difference_as_percent_of_the_mean_size": 4.4, "mean_absolute_difference_in_changes_between_members_as_percent_of_their_mean_size": null}, "DD-PBE0 against r²SCAN": {"on_each_member's_sign": {"agree": 3, "disagree": 0}, "on_each_pair's_order": {"agree": 1, "disagree": 0, "too_close_to_tell": 2}, "mean_difference": 0.09, "mean_absolute_difference_as_percent_of_the_mean_size": 6.3, "mean_absolute_difference_in_changes_between_members_as_percent_of_their_mean_size": null}, "HISS against r²SCAN": {"on_each_member's_sign": {"agree": 3, "disagree": 0}, "on_each_pair's_order": {"agree": 1, "disagree": 0, "too_close_to_tell": 2}, "mean_difference": 0.2, "mean_absolute_difference_as_percent_of_the_mean_size": 14.0, "mean_absolute_difference_in_changes_between_members_as_percent_of_their_mean_size": null}, "HSE06, relaxed against r²SCAN": {"on_each_member's_sign": {"agree": 3, "disagree": 0}, "on_each_pair's_order": {"agree": 1, "disagree": 0, "too_close_to_tell": 2}, "mean_difference": 0.0633, "mean_absolute_difference_as_percent_of_the_mean_size": 4.4, "mean_absolute_difference_in_changes_between_members_as_percent_of_their_mean_size": null}}}, {"quantity": "the mean over cells of the formation energy at charge +2 at the top of the lowest way of hops across a cell, with the Fermi level at the conduction edge, in eV", "methods_and_checks": ["Plane-wave PAW DFT, in periodic amorphous cells of about 72 metal atoms that a learned potential quenched and r²SCAN relaxed. r²SCAN found the structures, and the hybrids are single points there. DD-PBE0 has 1/ε∞ of exact exchange, and HISS is a double range-separated hybrid. \"HSE06, relaxed\" is no single point, but has each structure converged again in HSE06. The hybrids ran only at each cell's weightiest sites and saddles, of which there are mostly 10 to 25. The ionised vacancy's lowest site is the lowest of a search with a short anneal, net of any lasting gain that was found in the glass, and without changes that span the cell, which can lie lower. A neutral form counts only if it keeps its electrons, though one that gives them to the conduction band may lie lower. The methods share their cells, so they can agree on a difference that is only the cells' scatter, and the margin is only about one standard error of a difference. A formation energy has the Fermi level at the same method's conduction edge, with the atoms at rest, counts O from ½O₂ and H from ½H₂, and has Kumagai and Oba's correction for a charge's images, as the mean over the cell's converged structures at that charge. The level is the Fermi level at which the lowest forms that were found at the two charges tie, wherever they lie in the cell. It's counted from that edge, so one in the gap is negative. We found no measured barrier or rate that is known to be this defect's, so these values are unchecked. Models of films' anneals and transistors' drift that were built on like calculations have missed their tests against measurements."], "members": [{"member": "cooled at 3 K/ps", "note": "8 cells have it, and the standard error is about 0.06.", "r²SCAN": 3.56, "HSE06": 3.78, "DD-PBE0": 4.62, "HISS": 4.82, "HSE06, relaxed": 3.85}, {"member": "cooled at 10 K/ps", "note": "8 cells have it, and the standard error is about 0.07.", "r²SCAN": 3.29, "HSE06": 3.54, "DD-PBE0": 4.4, "HISS": 4.61, "HSE06, relaxed": 3.59}, {"member": "cooled at 270 K/ps", "note": "8 cells have it, and the standard error is about 0.07.", "r²SCAN": 3.37, "HSE06": 3.59, "DD-PBE0": 4.46, "HISS": 4.56, "HSE06, relaxed": 3.65}], "agreement": {"margin": 0.1, "all methods": {"on_each_member's_sign": {"agree": 3, "disagree": 0}, "on_each_pair's_order": {"agree": 2, "disagree": 0, "too_close_to_tell": 1}}, "HSE06 against r²SCAN": {"on_each_member's_sign": {"agree": 3, "disagree": 0}, "on_each_pair's_order": {"agree": 2, "disagree": 0, "too_close_to_tell": 1}, "mean_difference": 0.23, "mean_absolute_difference_as_percent_of_the_mean_size": 6.8, "mean_absolute_difference_in_changes_between_members_as_percent_of_their_mean_size": 11.1}, "DD-PBE0 against r²SCAN": {"on_each_member's_sign": {"agree": 3, "disagree": 0}, "on_each_pair's_order": {"agree": 2, "disagree": 0, "too_close_to_tell": 1}, "mean_difference": 1.09, "mean_absolute_difference_as_percent_of_the_mean_size": 31.9}, "HISS against r²SCAN": {"on_each_member's_sign": {"agree": 3, "disagree": 0}, "on_each_pair's_order": {"agree": 2, "disagree": 0, "too_close_to_tell": 1}, "mean_difference": 1.26, "mean_absolute_difference_as_percent_of_the_mean_size": 36.9, "mean_absolute_difference_in_changes_between_members_as_percent_of_their_mean_size": 48.1}, "HSE06, relaxed against r²SCAN": {"on_each_member's_sign": {"agree": 3, "disagree": 0}, "on_each_pair's_order": {"agree": 2, "disagree": 0, "too_close_to_tell": 1}, "mean_difference": 0.29, "mean_absolute_difference_as_percent_of_the_mean_size": 8.5, "mean_absolute_difference_in_changes_between_members_as_percent_of_their_mean_size": 7.4}}}, {"quantity": "the mean over cells of log10 of D, in cm²/s, at 300 °C", "methods_and_checks": ["Plane-wave PAW DFT, in periodic amorphous cells of about 72 metal atoms that a learned potential quenched and r²SCAN relaxed. r²SCAN found the structures, and the hybrids are single points there. DD-PBE0 has 1/ε∞ of exact exchange, and HISS is a double range-separated hybrid. \"HSE06, relaxed\" is no single point, but has each structure converged again in HSE06. The hybrids ran only at each cell's weightiest sites and saddles, of which there are mostly 10 to 25. The ionised vacancy's lowest site is the lowest of a search with a short anneal, net of any lasting gain that was found in the glass, and without changes that span the cell, which can lie lower. A neutral form counts only if it keeps its electrons, though one that gives them to the conduction band may lie lower. The methods share their cells, so they can agree on a difference that is only the cells' scatter, and the margin is only about one standard error of a difference. D is the diffusivity of one defect of charge +2 on a cell's network of hops, and the barrier is that of the lowest way across it. D is the vacancy's, as the net flow of O that it carries, and not a tracer's. D at the edge is for the Fermi level at the conduction edge, if the ionised vacancy freely becomes the cell's lowest neutral one, which is assumed not to move. That one's hops would raise it, and a lower neutral form would lower it. It leaves out the charge +1, and the change in vibrations between those two. We found no measured barrier or rate that is known to be this defect's, so these values are unchecked. Models of films' anneals and transistors' drift that were built on like calculations have missed their tests against measurements."], "members": [{"member": "cooled at 3 K/ps", "note": "8 cells have it, and the standard error is about 0.7.", "r²SCAN": -14.4, "HSE06": -14.9, "DD-PBE0": -15.1, "HISS": -15.9, "HSE06, relaxed": -14.7}, {"member": "cooled at 10 K/ps", "note": "8 cells have it, and the standard error is about 0.4.", "r²SCAN": -13.0, "HSE06": -13.5, "HISS": -14.9, "HSE06, relaxed": -13.4}, {"member": "cooled at 270 K/ps", "note": "8 cells have it, and the standard error is about 0.8.", "r²SCAN": -13.3}]}, {"quantity": "the mean over cells of log10 of D at the edge, in cm²/s, at 300 °C", "methods_and_checks": ["Plane-wave PAW DFT, in periodic amorphous cells of about 72 metal atoms that a learned potential quenched and r²SCAN relaxed. r²SCAN found the structures, and the hybrids are single points there. DD-PBE0 has 1/ε∞ of exact exchange, and HISS is a double range-separated hybrid. \"HSE06, relaxed\" is no single point, but has each structure converged again in HSE06. The hybrids ran only at each cell's weightiest sites and saddles, of which there are mostly 10 to 25. The ionised vacancy's lowest site is the lowest of a search with a short anneal, net of any lasting gain that was found in the glass, and without changes that span the cell, which can lie lower. A neutral form counts only if it keeps its electrons, though one that gives them to the conduction band may lie lower. The methods share their cells, so they can agree on a difference that is only the cells' scatter, and the margin is only about one standard error of a difference. D is the diffusivity of one defect of charge +2 on a cell's network of hops, and the barrier is that of the lowest way across it. D is the vacancy's, as the net flow of O that it carries, and not a tracer's. D at the edge is for the Fermi level at the conduction edge, if the ionised vacancy freely becomes the cell's lowest neutral one, which is assumed not to move. That one's hops would raise it, and a lower neutral form would lower it. It leaves out the charge +1, and the change in vibrations between those two. We found no measured barrier or rate that is known to be this defect's, so these values are unchecked. Models of films' anneals and transistors' drift that were built on like calculations have missed their tests against measurements."], "members": [{"member": "cooled at 3 K/ps", "note": "8 cells have it, and the standard error is about 0.8.", "r²SCAN": -14.4, "HSE06": -15.0, "HSE06, relaxed": -15.0}, {"member": "cooled at 10 K/ps", "note": "8 cells have it, and the standard error is about 0.6.", "r²SCAN": -13.0, "HSE06": -13.5, "HSE06, relaxed": -13.4}, {"member": "cooled at 270 K/ps", "note": "8 cells have it, and the standard error is about 0.7.", "r²SCAN": -13.3, "HSE06": -14.2, "HSE06, relaxed": -14.4}]}]}